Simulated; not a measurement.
{"formula": "Th2RuIr3Si4", "space_group": "P-4m2", "property": "Mössbauer parameters", "of": {"nucleus": "193Ir"}, "method": {"name": "r²SCAN", "program": "dft", "known_error": "These runs use's own PAW data, which differ from the ground state's."}, "notes": ["Spin–orbit coupling is left out, which can move the gradients at and beside Th and Ir. In our tests it moved some heavy elements' by next to nothing, and Bi's in Bi₂Se₃ by over half."], "caution": "Some of these results are doubtful; see the notes after them.", "values": {"sites": {"Ir1": {"isomer_shift_mm_per_s": 0.25, "quadrupole_splitting_mm_per_s": 2.03, "Vzz_1e21_V_per_m2": 13.2, "asymmetry": 0, "Vzz_axis": "along c"}, "Ir2": {"isomer_shift_mm_per_s": 1.22, "quadrupole_splitting_mm_per_s": -0.14, "Vzz_1e21_V_per_m2": -0.83, "asymmetry": 0.7, "Vzz_axis": "at right angles to c"}}, "mean_isomer_shift_mm_per_s": 0.9}, "structure": {"cell": {"a": 4.212, "c": 9.767}, "sites": [["Th", "2g", 0, 0.5, 0.2544], ["Ru", "1a", 0, 0, 0], ["Ir", "1b", 0.5, 0.5, 0], ["Ir", "2g", 0, 0.5, 0.6267], ["Si", "1c", 0.5, 0.5, 0.5], ["Si", "1d", 0, 0, 0.5], ["Si", "2g", 0, 0.5, 0.8757]], "relaxed_in": "r²SCAN", "starting_structure": "a calculated one from the Alexandria database"}, "ground_state": {"method": "r²SCAN", "program": "dft", "energy_above_hull_meV_per_atom": 0, "magnetic_order": "none"}, "notes_on_the_results": {"notes": ["The parameters are for atoms at rest. Velocities are for the γ ray of 73 keV. The splitting has the sign of eQVzz, for the ground level's tabulated quadrupole moment Q of +751 mb (Stone, IAEA, INDC(NDS)-0833, 2021). A site's number counts its element's sites in the structure's order.", "At Ir2, a coarser mesh of k-points changes the quadrupole splitting by 0.01 mm/s.", "By Löwdin's projections in the DFT code, Ir1's d orbitals hold 8.05 electrons, and dxy + dx²−y² − (dxz + dyz)/2 − dz² is −0.16, with z along the axis of Vzz; Ir2's d orbitals hold 8.06 electrons, and dxy + dx²−y² − (dxz + dyz)/2 − dz² is +0.03, with z along the axis of Vzz. These counts move charge from anions to cations, so they compare only between sites with like neighbours, and to about 0.03 electron. A positive imbalance makes Vzz more positive, but uneven p orbitals, which aren't counted, often outweigh it.", "The isomer shift is against Ir metal, from the density at the nucleus by a straight line that is fitted to the measured shifts of 7 sites. So few sites make the known error itself unsure, and five of them are complex ions, which we calculated in salts of our own choice."]}, "run_times": {"this_property": ["r²SCAN single point with electric field gradients (10 atoms, 2,352 k-points): 3.6 min on 4 vCPUs (Intel Xeon).", "r²SCAN single point with electric field gradients on a coarser k-mesh as a check (10 atoms, 1,152 k-points): 45 s on 4 vCPUs (Intel Xeon).", "r²SCAN single point (10 atoms, 576 k-points): 66 s on 4 vCPUs (Intel Xeon).", "Together these used 22 vCPU-minutes."]}}